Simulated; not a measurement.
{"formula": "MnGa4Al", "space_group": "I4/mcm", "property": "magnetic ground state among collinear orders", "method": {"name": "r²SCAN", "program": "dft", "known_error": "On metals of V to Ni other than oxides and halides in our tests, it told rightly whether a magnet has a net moment or is an antiferromagnet in 82 of 96, made strong magnets' net moments 14% too large on average, and gave moments to 13 of 22 that have no magnetic order. Its competing phases and elements may have used one too. Put on one zero, their energies agreed within 0.13 meV per atom in nine of ten, but about one magnetic run in fifty ended in another state."}, "notes": ["The moments are spins alone, and a site's is that within a sphere whose radius is about 0.4 of its atom's shortest bond.", "r²SCAN can give a metal moments that are too large, or that the real one lacks, and can choose the wrong order."], "caution": "Some of these results are doubtful; see the notes after them.", "structure": {"cell": {"a": 6.353, "c": 9.857}, "sites": [["Mn", "4a", 0, 0, 0.25], ["Ga", "16l", 0.1581, 0.6581, 0.1418], ["Al", "4c", 0, 0, 0]], "relaxed_in": "r²SCAN", "starting_structure": "a calculated one from the Alexandria database"}, "values": {"magnetic_order": "antiferromagnetic", "kind_of_order_is_decided_in_this_method": true, "net_moment_μB_per_formula_unit": 0.0, "site_moments_μB": {"Mn": [2.76, -2.76], "Al": [0.05, -0.05]}, "list_of_orders": [{"order": "the ground state's order (spins opposed in all of the Mn–Mn pairs at 4.47 Å and none at 4.94 Å)", "energy_meV_per_magnetic_atom": -19.6}, {"order": "parallel spins", "energy_meV_per_magnetic_atom": 0}, {"order": "spins opposed in half of the Mn–Mn pairs at 4.47 Å and none at 4.94 Å", "energy_meV_per_magnetic_atom": 25}, {"order": "spins opposed in half of the Mn–Mn pairs at 4.47 Å and half at 4.94 Å", "energy_meV_per_magnetic_atom": 55}]}, "ground_state": {"method": "r²SCAN", "program": "dft", "energy_above_hull_meV_per_atom": 83}, "notes_on_the_results": {"notes": ["By their coarse meshes of k-points, the list's energies can be several meV off.", "Spins are opposed in all of the Mn–Mn pairs at 4.49 Å and in none at 4.93 Å. The spins form alternating (100) layers, 3.2 Å apart.", "This is the lowest state found from eight collinear starts. The list's distances and energies, per Mn, are from rougher runs with fewer k-points, on the structure relaxed from parallel spins. With the two compared states relaxed and with the full k-points, this state lies 39 meV per Mn below parallel spins. The list leaves out further states, from +55 up."]}}